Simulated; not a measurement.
{"formula": "Al4SiC4", "space_group": "P6_3mc", "property": "band gap", "method": {"name": "HSE06, without phonons or spin–orbit coupling, but for the values that name the coupling", "program": "dft", "known_error": "In our tests on 150 semiconductors to which it gave 1 to 4 eV, HSE06 missed the measured gap by 0.3 eV on average, and was up to about 1 eV too narrow in ionic ones."}, "caution": "The crystal's structure or ground state is in some doubt; see the notes after the results.", "values": {"band_gap_eV": 1.93, "gap_type": "indirect", "valence_top_at": "Γ", "conduction_bottom_at": "M", "least_direct_gap_eV": 2.67, "least_direct_gap_at": "M", "band_gap_with_spin_orbit_eV": 1.93}, "measured": ["The measured band gap is about 2.5 eV, an indirect gap, at an unstated temperature, by spectroscopic ellipsometry, on a polycrystal, taken here to be of the form with space group P6_3mc (Pedesseau et al., arXiv:1507.06735, 2015).", "The measured least direct gap is about 3.2 eV, at an unstated temperature, by spectroscopic ellipsometry, on a polycrystal (Pedesseau et al., arXiv:1507.06735, 2015).", "A measured gap includes the effects of vibrations and of spin–orbit coupling, which usually narrow it, and an optical one is lower again by the exciton's binding. Where the gap is indirect, a value that isn't said to be direct or indirect may be the lowest direct gap.", "Measured: band gap 2.4 eV (hexagonal, single crystal, UV-Vis-NIR transmittance).", "Measured: smallest direct gap 3.2 eV (hexagonal wurtzite-type Al4SiC4, phase modulated spectroscopic ellipsometry)."], "structure": {"cell": {"a": 3.276, "c": 21.687}, "sites": [["Al", "2a", 0, 0, 0], ["Al", "2b", "1/3", "2/3", 0.0849], ["Al", "2b", "1/3", "2/3", 0.3035], ["Al", "2b", "1/3", "2/3", 0.8956], ["Si", "2a", 0, 0, 0.1858], ["C", "2a", 0, 0, 0.1], ["C", "2a", 0, 0, 0.3488], ["C", "2b", "1/3", "2/3", 0.2132], ["C", "2b", "1/3", "2/3", 0.9836]], "relaxed_in": "r²SCAN", "starting_structure": "a measured one from the Crystallography Open Database"}, "ground_state": {"method": "r²SCAN", "program": "dft", "energy_above_hull_meV_per_atom": 51, "band_gap_eV": 1.47, "magnetic_order": "none"}, "notes_on_the_results": {"notes": ["Spin–orbit coupling doesn't change the gap in r²SCAN on this structure, and so is taken not to change HSE06's.", "The remaining notes are on the crystal's structure and ground state.", "Learned potentials relaxed some other structures of this formula and put them higher, and DFT didn't calculate them, so one may still be lower."]}, "run_times": {"this_property": ["HSE06 single point (18 atoms, 128 k-points): 38 s on 16 vCPUs (AMD EPYC).", "r²SCAN+SOC single point with band energies (18 atoms, 98 k-points, with a search for the band edges): 2.2 min on 16 vCPUs (AMD EPYC).", "Together these used 45 vCPU-minutes.", "Of these, the runs added for a study of the band edges with spin–orbit coupling used 35 vCPU-minutes."]}}